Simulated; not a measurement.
{"formula": "PrPd2Al", "space_group": "Pnma", "property": "plasma frequency and Fermi velocity", "method": {"name": "r²SCAN", "program": "Our DFT code and BoltzTraP2 26.3.1", "known_error": "In our tests on 28 metals, its plasma frequencies missed the measured ones by 13% in the median and were mostly too high, most of all in the magnets Fe and FeSn, at 1.7 and 2.6 times the measured."}, "notes": ["BoltzTraP2 interpolated the bands from 777 irreducible k-points. The sums over the Fermi surface are at 300 K, without spin–orbit coupling. The plasma frequency is Drude's, unscreened. All electrons are taken to have one mean free path λ, which isn't calculated. Correlations that make electrons heavier are left out.", "The remaining notes are on the crystal's structure and ground state.", "Pr is calculated as trivalent, with its 4f electrons held in the core, so their moment and levels are left out. Its PAW file is pslibrary's, regenerated with an added f projector that was set by agreement with VASP."], "values": {"plasma_frequency_eV": 2.86, "rms_fermi_velocity_1e5_m_per_s": 3.6, "resistivity_times_mean_free_path_1e-16_ohm_m2": 23.2, "lowest_plasma_frequency_eV": 2.71, "highest_plasma_frequency_eV": 3.1, "resistivity_times_mean_free_path_along_best_axis_1e-16_ohm_m2": 20.1, "resistivity_times_mean_free_path_along_worst_axis_1e-16_ohm_m2": 25.5}, "structure": {"cell": {"a": 7.552, "b": 7.027, "c": 5.908}, "sites": [["Pr", "4c", 0.0328, 0.25, 0.1546], ["Pd", "8d", 0.1751, 0.0534, 0.5879], ["Al", "4c", 0.3796, 0.25, 0.8451]], "relaxed_in": "r²SCAN", "starting_structure": "a calculated one from the Materials Project"}, "ground_state": {"method": "r²SCAN", "program": "our DFT code", "energy_above_hull_meV_per_atom": 0, "magnetic_order_without_4f_moments": "none"}, "notes_on_the_results": {"notes": ["The plasma frequency is 3.10 eV along b, 2.76 along a and 2.71 along c, with a root mean square of 2.86. On their own k-mesh, these sums have 0.47 states per eV and atom at the Fermi level.", "The resistivity times λ is 20.1 × 10⁻¹⁶ Ω m² along b, 24.8 along c and 25.5 along a, with a harmonic mean of 23.2."]}, "run_times": {"this_property": ["Our DFT code, r²SCAN single point with band energies, 7 runs (16 atoms, 160 k-points): from 14 s (bands at 54 k-points) to 56 s (bands at 300 k-points) on 16 vCPUs (AMD EPYC), summing to 3.6 min.", "BoltzTraP2, band interpolation and Boltzmann transport, 4 runs (16 atoms, 8 bands): from 3 s (54 irreducible k-points) to 6 s (777 irreducible k-points) on 4 vCPUs (AMD EPYC), summing to 16 s.", "Together these used 59 vCPU-minutes."]}}